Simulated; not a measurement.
{"title": "Selective deposition: binding and first reactions of HfCp(OMe)₃ [(cyclopentadienyl)trimethoxohafnium] on amorphous WO₃ with 4.1 OH per nm² (a model of tungsten's native oxide)", "notation": "A star marks what is bound to the surface. Cp is cyclopentadienyl and OMe is methoxo.", "series": [{"series": "Selective deposition: HfCp(OMe)₃ [(cyclopentadienyl)trimethoxohafnium] on each surface", "what_changes": "the surface"}, {"series": "Selective deposition: each precursor on amorphous WO₃ with 4.1 OH per nm² (a model of tungsten's native oxide)", "what_changes": "the precursor"}], "method": {"slab": "The slab is a free film of fixed area, which a learned potential quenched from the melt, gave three split water molecules on top, and annealed. r²SCAN+rVV10 then relaxed it, and found no lower form in three anneals of 2 ps from 700 K. Its lower part is held, and its back is bare. For this record DFT relaxed all but the 41 held atoms of the slab's 105 (W₂₄H₆O₇₅), in a periodic cell of 13.00 by 13.00 Å at 120° (1.46 nm²) that is 32.5 Å high.", "dft": "Plane-wave PAW DFT, with a cutoff of 540 eV (around which the plane waves fade out), the Γ point alone, Gaussian smearing of 0.01 eV and a dipole correction. Each gas is one molecule in a box, at the same cutoff. Structures were converged on r²SCAN+rVV10's own forces, to 0.03 eV/Å unless a doubt says otherwise, by our optimiser, in which a learned potential only chooses the next point. Each energy is then a single point with a search for lower electronic states, magnetic ones included. The values in HSE06-D3(BJ), optB88-vdW, rev-vdW-DF2 and ωB97M-V are such single points on r²SCAN+rVV10's structures, and not those methods' own minima or saddles.", "search_for_poses": "Poses of the whole molecule were proposed by the learned potential PET-MAD-S 1.6.0 and another learned potential, from 240 starts and by brief heating. DFT relaxed 6 of the lowest. The bound state is the lowest that stayed whole, of those and of the reactions' own starts, and a lower one may exist.", "search_for_reactions": "The sorts of reaction were chosen by rule, from the molecule's groups and the face's sites. Each was searched with the potential PET-MAD (PET-MAD-S 1.6, learned from r²SCAN without spin), with D3(BJ) added, from many docked starts at a few sites of each kind and from the lowest poses, by climbing from half-made bonds and by driving them. A second search with a learned potential proposed further paths. DFT followed the likeliest paths of the likeliest sorts, going by their tops and by how firmly their products are held. A product is its own path's, and a lower one may lie at another site. A saddle has a negative curvature in DFT, and was followed down on both sides. No barrier was searched for between the gas, the bound state and a path's own start. A lower path, or another reaction altogether, may exist.", "warnings": "The optimiser's points go through the program's interface for dynamics, which can warn of a trajectory's energy whenever the search jumps to an unrelated structure. A real change of electronic state at a given structure shows against its single point, and is then listed as a doubt.", "states": "All of these are r²SCAN+rVV10's, unless a key names another method. An atom's number is its place in the cell, and a bonded neighbour is any atom within about 1.3 times the sum of the covalent radii, which at a saddle can be a mere contact. Energies count from the surface before the step, with any arriving gas far away. An imaginary wavenumber is from DFT's curvature along a direction that the optimiser's model gave, so its size is a lower limit. A slab's gap and edges are those of the whole thin slab at its k-points, surface states and underside included, so they aren't the material's own. Where a molecule has no bound empty level, its LUMO is a state of its box. The dipole is the whole cell's, and is positive where its positive end is on top. Positions are those of the molecule and the atoms that hold it, with the vacuum along +z."}, "known_errors": ["This method's transition states missed our check against measurements: r²SCAN+rVV10 put 18 of 19, mostly of small molecules on silicon and metals, lower against the gas than experiments do, and was off by 0.38 eV on average (76% of their mean size, or 3.7 decades in a rate at 250 °C), and rev-vdW-DF2 by 0.30 eV (59%). A second check judged r²SCAN+rVV10's mean errors by pass marks that we fixed beforehand. Its measurements are mostly of small molecules, and its desorptions mostly of weakly bound ones, near 200 K. The 55 free-energy barriers to desorption from metals were 22% off, mostly too high, which passes, but is no better than guessing one value for all (rev-vdW-DF2 was 30% off, mostly too low, and misses). Without Au and Ag r²SCAN+rVV10's error is 32%, which would miss. The 31 on bare oxides and graphite were 18% off, which passes (rev-vdW-DF2 was 29% off, and misses). The 20 prefactors of desorption were 1.5 decades off, mostly too high, which only just passes, but is no better than guessing one value for all. The 16 free-energy barriers to a first reaction on metals were 26% off, mostly too low, which misses (rev-vdW-DF2 was 26% off, mostly too low, and misses). The 14 free-energy barriers to a layer's decomposition on metals were 51% off, mostly too high, which misses, and is no better than guessing one value for all (rev-vdW-DF2 was 50% off, and misses). The worst was four times too high, in a perfect layer that left its fragments no free site, and 3 more layers gave no value. The 10 chances that a precursor reacts at a collision were 4.2 decades off, too high in 8, which misses, and is no better than guessing one value for all (rev-vdW-DF2 was 4.0 decades off, too high in 8, and misses). About half of those references are our estimates from the dose that saturates a face, whereas the calculation is for its best site. The 12 chances that H₂ or CH₄ reacts at a collision with a metal were 1.6 decades off, too high in 12, which passes (rev-vdW-DF2 was 1.0 decades off, too high in 10, and passes). The 43 full layers' densities were 27% off, which misses. On metals the outcome was right for 42 of 43 molecules that react on heating, and 18 of 27 that leave whole, which misses. Another 5 of its slowest cases hadn't ended. No rate was checked for a precursor of Mo, Ru or Hf, on a native oxide, or for any precursor on a layer.", "In r²SCAN+rVV10, 39 bound states moved by 0.02 eV on average (1% of the binding), and by 0.2 eV at most. The tops of 34 fastest reactions moved by 0.11 eV (11% of the barrier): four were lower by 0.1 to 0.5 eV, and three were higher, the worst by 0.8 and 1.2 eV. Once a slower reaction's top fell by 0.5 eV, which made it the fastest. Both searches share their potentials and their rules for sites, so they can miss the same path.", "Outside the rates, energies are electronic ones, extrapolated to no smearing, with no zero-point, thermal or entropy terms and no spin–orbit coupling. They hold for this slab and coverage, and the slab's size wasn't varied for this case.", "The face is one ideal slab, without steps, defects or impurities other than any that its description names, and it carries one such molecule in each cell.", "These are calculated steps on ideal slabs, and no forecast of whether or where a film grows, even where the methods agree. A rule that we built on such steps called 22 of 50 published cases of selective deposition rightly (44%), where always saying “no selectivity” gets 25."], "doubts": ["This is one patch of 1.5 nm² of one glass, whose sites differ from each other and from other patches'. All of its W is W(VI), where a real native oxide has lower oxides and the metal beneath it, which can take or give electrons.", "Some of these results are doubtful; see the notes after them."], "binding": {"value": {"quantity": "adsorption energy, which is negative where it binds. With its sign turned it's the barrier to desorption, if none lies in the way of adsorption", "eV": {"r²SCAN+rVV10": -2.02, "HSE06-D3(BJ)": -1.66, "optB88-vdW": -2.01, "rev-vdW-DF2": -1.64, "ωB97M-V": -1.99}, "agreement": "The slab's 5 methods with dispersion agree on the sign, and span 0.38 eV, or 19% of r²SCAN+rVV10's value."}, "relaxed_poses_above_the_lowest_in_r²SCAN+rVV10_eV": "0.00, 0.01, 0.11 (it reacted), 0.51 (it reacted), 0.60, 0.62. These are the relaxations' own energies, before any search for a lower magnetic state.", "held_by": "2 bonds between its O and the face's W and 2 bonds between its Hf and the face's O", "shortest_distances_Å": {"its O to the face's W": 2.03, "its Hf to the face's O": 2.19}, "its_most_stretched_bond": "Hf–O, by 22%", "states": {"the surface alone": {"bonded_neighbours_Å": {"W29": "O74 1.69, O63 1.78, O26 1.82, O18 1.84"}, "bader_charges_e": {"W29": 2.98}, "gap_eV": {"r²SCAN+rVV10": 2.83, "HSE06-D3(BJ)": 3.83}, "band_edges_from_the_vacuum_eV": {"r²SCAN+rVV10": {"highest_filled": -8.19, "lowest_empty": -5.36}, "HSE06-D3(BJ)": {"highest_filled": -8.97, "lowest_empty": -5.14}}, "dipole_e_Å": 0.36}, "the free molecule": {"bonded_neighbours_Å": {"Hf106": "O128 1.92, O123 1.92, O118 1.93, C110 2.51, C109 2.52, C111 2.52, C108 2.52, C107 2.52", "O118": "C117 1.39, Hf106 1.93", "O128": "C127 1.39, Hf106 1.92"}, "bader_charges_e": {"Hf106": 2.53, "O118": -1.25, "O128": -1.26}, "homo_lumo_gap_eV": {"r²SCAN+rVV10": 5.6, "HSE06-D3(BJ)": 6.09}}, "the bound molecule": {"bonded_neighbours_Å": {"W29": "O74 1.71, O63 1.84, O26 1.86, O128 2.03, O118 2.04, O18 2.28", "Hf106": "O123 1.89, O118 2.15, O55 2.19, O18 2.20, O128 2.35, C109 2.51, C110 2.53, C108 2.53, C107 2.53, C111 2.55", "O118": "C117 1.42, W29 2.04, Hf106 2.15", "O128": "C127 1.42, W29 2.03, Hf106 2.35"}, "bader_charges_e": {"W29": 3.1, "Hf106": 2.56, "O118": -1.22, "O128": -1.21, "sum over the atoms from the gas": 0.27}, "gap_eV": {"r²SCAN+rVV10": 1.72, "HSE06-D3(BJ)": 2.48}, "dipole_e_Å": 1.29}}, "vibrations": {"method": "r²SCAN+rVV10, harmonic, with imaginary wavenumbers written as negative", "moving_atoms": "C8H14HfO5", "zero_point_energy_less_the_reactants_eV": 0.12, "wavenumbers_per_cm": [3241, 3233, 3226, 3212, 3209, 3114, 3095, 3088, 3073, 3072, 3031, 3004, 2997, 2961, 1488, 1486, 1485, 1479, 1477, 1474, 1473, 1470, 1466, 1460, 1458, 1394, 1394, 1287, 1192, 1185, 1178, 1177, 1174, 1161, 1152, 1151, 1087, 1085, 1072, 1040, 1037, 1035, 923, 909, 863, 862, 826, 821, 811, 802, 674, 630, 628, 527, 490, 480, 458, 393, 381, 355, 307, 285, 276, 269, 266, 248, 228, 208, 196, 189, 181, 161, 143, 133, 124, 121, 115, 108, 100, 92, 66, 54, 41, 34]}, "positions_Å": "O18 -6.26 10.32 15.95; O26 -3.67 10.77 14.48; W29 -4.11 9.59 15.85; O63 -4.71 8.16 14.86; O74 -2.54 9.03 16.25; Hf106 -6.23 10.47 18.14; C107 -5.35 10.07 20.48; C108 -4.61 11.15 19.96; C109 -5.49 12.24 19.77; C110 -6.78 11.83 20.20; C111 -6.69 10.50 20.66; H112 -4.97 9.09 20.72; H113 -3.56 11.13 19.71; H114 -5.24 13.21 19.36; H115 -7.68 12.43 20.16; H116 -7.51 9.90 21.01; C117 -4.68 7.56 18.10; O118 -4.93 8.86 17.56; H119 -4.45 6.86 17.30; H120 -5.57 7.22 18.63; H121 -3.82 7.62 18.79; C122 -8.65 8.34 18.66; O123 -7.64 9.22 18.29; H124 -9.62 8.70 18.28; H125 -8.47 7.35 18.23; H126 -8.71 8.25 19.75; C127 -3.27 12.20 17.12; O128 -4.26 11.18 17.09; H129 -3.47 12.88 17.95; H130 -3.29 12.77 16.18; H131 -2.27 11.77 17.24"}, "notes_on_the_binding": ["HSE06-D3(BJ)'s values are less sure, since the program warned of the surface alone and the bound molecule (dispersion reference change)."], "reactions": [{"sort": "exchange of its OMe with the face's O–H", "equation": "O–H* + HfCp(OMe)₃ → O–Hf(C₅H₅)(OMe)₂* + MeOH", "reacting_bonds": {"where_the_path's_search_began": "at an O atom bonded to one W, with the proton of a neighbour, an OH bonded to one W", "bonds_to_form": ["H105–O123", "Hf106–O78"], "bonds_to_break": ["O54–H105"], "bonds_free_to_break_or_stay": ["Hf106–O123"]}, "outcome": "No barrier was found along this path. DFT followed it downhill to the reacted state. It starts 0.05 eV above the reactants apart, with the gas's nearest atom 3.0 Å from one of the surface's.", "values": [{"quantity": "reaction energy with all the products on the surface, from the reactants apart", "eV": {"r²SCAN+rVV10": -1.91, "HSE06-D3(BJ)": -1.84, "optB88-vdW": -1.91, "rev-vdW-DF2": -1.58, "ωB97M-V": -1.91}, "agreement": "The slab's 5 methods with dispersion agree on the sign, and span 0.33 eV, or 17% of r²SCAN+rVV10's value."}, {"quantity": "reaction energy with the by-product in the gas, from the reactants apart", "eV": {"r²SCAN+rVV10": -1.77, "HSE06-D3(BJ)": -1.69, "optB88-vdW": -1.86, "rev-vdW-DF2": -1.56, "ωB97M-V": -1.8}, "agreement": "The slab's 5 methods with dispersion agree on the sign, and span 0.30 eV, or 17% of r²SCAN+rVV10's value."}, {"quantity": "desorption energy of the by-product, which includes the surface's relaxation afterwards, with no barrier searched for", "eV": {"r²SCAN+rVV10": 0.14, "HSE06-D3(BJ)": 0.16, "optB88-vdW": 0.04, "rev-vdW-DF2": 0.02, "ωB97M-V": 0.11}, "agreement": "The slab's 5 methods with dispersion agree on the sign, and span 0.14 eV, or 100% of r²SCAN+rVV10's value."}], "notes": ["HSE06-D3(BJ)'s values are less sure, since the program warned of the surface before the step, the path's end and the surface after the step (dispersion reference change)."], "states": [{"state": "the path's start", "is": "no minimum, but the point from which DFT's free relaxation began, as the potential's search placed it", "energy_eV": 0.05, "lengths_Å": {"H105–O123": 3.29, "Hf106–O78": 4.33, "O54–H105": 0.99, "Hf106–O123": 1.95}}, {"state": "the path's end", "is": "a minimum", "energy_eV": -1.91, "lengths_Å": {"H105–O123": 1.0, "Hf106–O78": 2.14, "O54–H105": 1.56, "Hf106–O123": 2.2}, "bonded_neighbours_Å": {"O54": "W25 1.74", "O78": "W41 1.76, Hf106 2.14", "H105": "O123 1.00", "Hf106": "O128 1.95, O118 2.04, O78 2.14, O123 2.20, C108 2.47, C107 2.48, C109 2.50, C111 2.51, C110 2.53", "O123": "H105 1.00, C122 1.43, Hf106 2.20"}, "bader_charges_e": {"O54": -0.97, "O78": -1.04, "H105": 0.65, "Hf106": 2.55, "O123": -1.22}, "gap_eV": {"r²SCAN+rVV10": 1.73, "HSE06-D3(BJ)": 2.47}, "dipole_e_Å": 1.04}, {"state": "the surface after the step", "is": "a minimum", "lengths_Å": {"Hf106–O78": 2.13}, "bonded_neighbours_Å": {"O54": "W25 1.77, Hf106 2.14", "O78": "W41 1.74, Hf106 2.13", "Hf106": "O118 1.92, O128 2.00, O78 2.13, O54 2.14, C109 2.46, C108 2.48, C110 2.50, C107 2.53, C111 2.54"}, "bader_charges_e": {"O54": -1.07, "O78": -1.01, "Hf106": 2.57}, "gap_eV": {"r²SCAN+rVV10": 1.51, "HSE06-D3(BJ)": 2.23}, "band_edges_from_the_vacuum_eV": {"r²SCAN+rVV10": {"highest_filled": -6.3, "lowest_empty": -4.79}, "HSE06-D3(BJ)": {"highest_filled": -6.82, "lowest_empty": -4.59}}, "dipole_e_Å": 0.82, "other_bonds_since_the_reactants": "O54–Hf106 formed"}, {"state": "the leaving gas", "is": "a molecule of CH₄O", "lengths_Å": {"H105–O123": 0.96}, "bonded_neighbours_Å": {"H105": "O123 0.96", "O123": "H105 0.96, C122 1.42"}, "bader_charges_e": {"H105": 0.56, "O123": -1.11}, "homo_lumo_gap_eV": {"r²SCAN+rVV10": 6.42, "HSE06-D3(BJ)": 7.07}}], "positions_Å": {"the surface after the step": "W25 2.95 5.31 15.08; W41 2.40 9.85 14.32; O54 2.52 6.72 16.07; O78 1.87 9.15 15.83; Hf106 1.38 7.88 17.47; C107 2.83 9.51 18.75; C108 1.94 8.90 19.66; C109 2.26 7.52 19.73; C110 3.37 7.29 18.88; C111 3.71 8.51 18.27; H112 2.84 10.55 18.46; H113 1.13 9.39 20.18; H114 1.76 6.78 20.34; H115 3.84 6.34 18.68; H116 4.49 8.65 17.53; C117 -0.69 10.28 17.66; O118 -0.19 8.98 17.58; H119 -1.65 10.29 18.18; H120 -0.85 10.69 16.66; H121 0.00 10.94 18.21; C127 -0.96 5.96 18.17; O128 0.33 6.18 17.60; H129 -0.85 5.64 19.21; H130 -1.47 5.17 17.62; H131 -1.55 6.87 18.12"}}, {"sort": "scission of its Hf–OMe bond", "equation": "HfCp(OMe)₃ → Hf(C₅H₅)(OMe)₂* + OMe*", "reacting_bonds": {"where_the_path's_search_began": "with the molecule's Hf brought to an O atom bonded to two W, and its O to a W atom bonded to four O, across the bond between those", "bonds_to_form": ["Hf106–O18", "O118–W29"], "bonds_to_break": ["Hf106–O118"], "bonds_free_to_break_or_stay": ["O18–W29"]}, "outcome": "One saddle was found on the path.", "doubts": ["Some of these results are doubtful; see the notes after them."], "values": [{"quantity": "barrier, from the bound molecule to the highest saddle", "eV": {"r²SCAN+rVV10": 0.44, "HSE06-D3(BJ)": 0.34, "optB88-vdW": 0.42, "rev-vdW-DF2": 0.41, "ωB97M-V": 0.49}, "agreement": "The slab's 5 methods with dispersion span 0.15 eV, or 34% of r²SCAN+rVV10's value."}, {"quantity": "energy of the highest saddle, from the reactants apart", "eV": {"r²SCAN+rVV10": -1.58, "HSE06-D3(BJ)": -1.33, "optB88-vdW": -1.59, "rev-vdW-DF2": -1.22, "ωB97M-V": -1.49}, "agreement": "The slab's 5 methods with dispersion agree on the sign, and span 0.37 eV, or 23% of r²SCAN+rVV10's value."}, {"quantity": "reaction energy with all the products on the surface, from the reactants apart", "eV": {"r²SCAN+rVV10": -1.75, "HSE06-D3(BJ)": -1.45, "optB88-vdW": -1.77, "rev-vdW-DF2": -1.39, "ωB97M-V": -1.61}, "agreement": "The slab's 5 methods with dispersion agree on the sign, and span 0.38 eV, or 22% of r²SCAN+rVV10's value."}], "notes": ["HSE06-D3(BJ)'s values are less sure, since the program warned of the surface before the step, the path's start, the saddle and the path's end (dispersion reference change)."], "states": [{"state": "the saddle", "is": "a saddle", "energy_eV": -1.58, "lengths_Å": {"Hf106–O18": 2.19, "O118–W29": 1.92, "Hf106–O118": 2.74, "O18–W29": 2.27}, "angles_deg": {"O118–Hf106–O18": 60, "W29–O18–Hf106": 98, "Hf106–O118–W29": 91, "O18–W29–O118": 74}, "imaginary_wavenumber_per_cm": 48, "bonded_neighbours_Å": {"O18": "W17 1.91, W29 2.27, Hf106 2.19", "W29": "O74 1.71, O63 1.83, O26 1.91, O118 1.92, O128 2.12, O18 2.27", "Hf106": "O123 1.93, O55 2.14, O128 2.18, O18 2.19, C110 2.52, C111 2.53, C109 2.53, C108 2.53, C107 2.55", "O118": "C117 1.42, W29 1.92"}, "bader_charges_e": {"O18": -1.2, "W29": 3.1, "Hf106": 2.54, "O118": -1.14, "sum over the atoms from the gas": 0.32}, "gap_eV": {"r²SCAN+rVV10": 1.5, "HSE06-D3(BJ)": 2.26}, "dipole_e_Å": 1.13, "other_bonds_since_the_reactants": "W29–O128 and O55–Hf106 formed"}, {"state": "the path's end", "is": "a minimum", "energy_eV": -1.75, "lengths_Å": {"Hf106–O18": 2.25, "O118–W29": 1.86, "Hf106–O118": 3.42, "O18–W29": 2.26}, "bonded_neighbours_Å": {"O18": "W17 1.91, W29 2.26, Hf106 2.25", "W29": "O74 1.71, O63 1.84, O118 1.86, O26 1.96, O128 2.15, O18 2.26", "Hf106": "O123 1.92, O128 2.12, O55 2.16, O18 2.25, O23 2.41, C108 2.52, C109 2.53, C111 2.53, C110 2.54, C107 2.55", "O118": "C117 1.40, W29 1.86"}, "bader_charges_e": {"O18": -1.19, "W29": 3.09, "Hf106": 2.54, "O118": -1.1, "sum over the atoms from the gas": 0.38}, "gap_eV": {"r²SCAN+rVV10": 1.54, "HSE06-D3(BJ)": 2.3}, "dipole_e_Å": 1.19, "other_bonds_since_the_reactants": "O23–Hf106, W29–O128 and O55–Hf106 formed"}], "notes_on_the_results": {"doubts": ["By the path's start, W29–O128 and O55–Hf106 formed, and Hf106–O128 parted too. The energies include that.", "Another proposed path, which might be lower, came to nothing in DFT. The path has a hump, at which no saddle was found."]}}], "other_sorts_that_were_searched": [{"sort": "exchange of its C₅H₅ with the face's O–H", "equation": "O–H* + HfCp(OMe)₃ → O–Hf(OMe)₃* + CpH", "outcome": "The potential ranked it behind those above, so DFT didn't follow it."}], "rates": {"about": "Rates are by transition-state theory, from each named method's energies on r²SCAN+rVV10's structures, with a value for each temperature. The spread is the range of the methods' logarithms. rev-vdW-DF2 and optB88-vdW are close kin, so their agreement shows little. Gases are ideal, with their translation, rigid rotation, symmetry number and spin. Calculated vibrations are r²SCAN+rVV10's harmonic ones, of the whole molecule and of the surface's light atoms that it engages. A small imaginary one counts as real, and any under 50 cm⁻¹ is raised to that. Estimated vibrations come from a rule of ours, which turns a gas's rigid motions into soft vibrations and is fitted to calculated ones, so their prefactors are only typical ones. On 919 calculated states, most of them outside that fit, it misses the free energy's thermal part by 12% on average (about 13-fold in a rate at 280 °C), and by far more with bulky ligands, so it's shifted to match a like calculated state where there is one. Every site is taken to cover 0.2 nm², to match the calculated one, to ignore its neighbours and to trap each molecule that strikes it while it's empty. Desorption follows from that by detailed balance. “At once” marks a constant over kT/h, about 10¹³ s⁻¹, where this theory fails and no spread is given. A reaction's rate is how fast an unreacted site is converted for good, if that were its only reaction. A product can fall back until its by-product leaves, or until a further step uses it up, which is assumed to take a second. Only the time that a site spends unreacted is counted, so a rate can exceed that step's. The rate includes the wait for a molecule, so it can't exceed the collisions, and methods that all reach that limit may still differ on the barrier. Tunnelling, other conformers and a weakly bound molecule's free gliding are left out, so the spread isn't the whole error. These are single steps on an ideal face, and not rates of growth.", "celsius": [150, 250, 350, 450], "gas_pressure_Pa": 10, "log10_collisions_with_a_site_per_second": [4.1, 4.1, 4.1, 4.0], "the_whole_molecule": {"vibrations": "calculated", "entropy_of_adsorption_J_per_mol_K_at_250_C_and_1_bar": -286, "desorption": {"log10_prefactor_per_second_at_250_C": 22.8, "arrhenius_activation_energy_eV_at_250_C": {"r²SCAN+rVV10": 1.89, "rev-vdW-DF2": 1.5, "optB88-vdW": 1.87, "HSE06-D3(BJ)": 1.53, "ωB97M-V": 1.85}, "log10_rate_constant_per_second": {"r²SCAN+rVV10": [0.3, 4.6, 7.5, 9.6], "rev-vdW-DF2": [4.9, 8.4, 10.7, 12.3], "optB88-vdW": [0.5, 4.8, 7.7, 9.7], "HSE06-D3(BJ)": [4.6, 8.1, 10.4, 12.1], "ωB97M-V": [0.7, 5.0, 7.8, 9.9], "spread": [4.6, 3.8, 3.2, 2.7]}}, "log10_share_of_sites_taken_if_it_did_not_react": {"r²SCAN+rVV10": [0.0, -0.6, -3.5, -5.6], "rev-vdW-DF2": [-0.8, -4.3, -6.6, -8.3], "optB88-vdW": [0.0, -0.8, -3.6, -5.7], "HSE06-D3(BJ)": [-0.6, -4.0, -6.4, -8.1], "ωB97M-V": [0.0, -0.9, -3.8, -5.8], "spread": [0.8, 3.7, 3.1, 2.7]}}, "reactions": [{"equation": "O–H* + HfCp(OMe)₃ → O–Hf(C₅H₅)(OMe)₂* + MeOH", "note": "No barrier was found on the path to its product, so its rate is an upper limit.", "vibrations": "calculated", "desorption_of_its_by_product": "at once", "log10_chance_that_a_colliding_molecule_reacts_before_it_leaves": {"r²SCAN+rVV10": [0.0, 0.0, 0.0, 0.0], "rev-vdW-DF2": [0.0, 0.0, 0.0, 0.0], "optB88-vdW": [0.0, 0.0, 0.0, 0.0], "HSE06-D3(BJ)": [0.0, 0.0, 0.0, 0.0], "ωB97M-V": [0.0, 0.0, 0.0, 0.0], "spread": [0.0, 0.0, 0.0, 0.0]}, "log10_rate_per_site_per_second_if_it_were_the_only_reaction": {"r²SCAN+rVV10": [4.1, 4.1, 4.1, 4.0], "rev-vdW-DF2": [4.1, 4.1, 4.1, 4.0], "optB88-vdW": [4.1, 4.1, 4.1, 4.0], "HSE06-D3(BJ)": [4.1, 4.1, 4.1, 4.0], "ωB97M-V": [4.1, 4.1, 4.1, 4.0], "spread": [0.0, 0.0, 0.0, 0.0]}}, {"equation": "HfCp(OMe)₃ → Hf(C₅H₅)(OMe)₂* + OMe*", "note": "By r²SCAN+rVV10 at 150 °C its product mostly falls back, so its rate rests on the assumed further step, and would be higher if that is quicker.", "vibrations": "calculated and estimated", "over_its_transition_state_from_the_bound_molecule": {"log10_prefactor_per_second_at_250_C": 13.1, "log10_rate_constant_per_second": {"r²SCAN+rVV10": [7.3, 8.4, 9.2, 9.7], "rev-vdW-DF2": [7.6, 8.7, 9.4, 9.9], "optB88-vdW": [7.6, 8.7, 9.4, 9.9], "HSE06-D3(BJ)": [8.5, 9.4, 10.0, 10.5], "ωB97M-V": [6.7, 7.9, 8.8, 9.4], "spread": [1.8, 1.5, 1.2, 1.1]}}, "log10_rate_per_site_per_second_if_it_were_the_only_reaction": {"r²SCAN+rVV10": [-3.3, -3.3, -5.7, -7.5], "rev-vdW-DF2": [-3.8, -6.6, -8.6, -10.0], "optB88-vdW": [-2.9, -3.1, -5.6, -7.4], "HSE06-D3(BJ)": [-3.1, -6.0, -8.1, -9.6], "ωB97M-V": [-4.5, -4.6, -6.8, -8.5], "spread": [1.6, 3.5, 3.0, 2.6]}}]}, "notes_on_the_results": {"doubts": ["The bound molecule has a bond far longer than in the gas (Hf–O, by 22%), so it's only loosely called whole.", "D3's coefficients for W switch near these structures, by a step of about 0.13 eV for each such atom, so HSE06-D3(BJ)'s values are less sure.", "The relaxation of the bound molecule ran out of steps, with a largest force of 0.05 eV/Å."]}, "run_times": ["placing of the adsorbate's starts, by geometry alone: 8 s on 4 vCPUs (Intel Xeon).", "relaxations with a learned potential, and not DFT, 2 runs (131 atoms): 2 to 56 s each on one shared H100.", "anneals by molecular dynamics, and relaxations with a learned potential, and not DFT, 3 runs (125 to 131 atoms): 22 to 60 s each on one shared H100.", "search for poses with the learned potential PET-MAD-S 1.6.0 and D3 (131 atoms): 1,547 s on 16 vCPUs (AMD EPYC).", "r²SCAN+rVV10 relaxation, with the learned potential PET-MAD choosing the steps, 14 runs (105 to 131 atoms): 43 to 914 s each on 16 vCPUs (AMD EPYC, Intel Xeon).", "r²SCAN+rVV10 single point, with a search for lower electronic states, 13 runs (105 to 131 atoms): 81 to 378 s each on 16 vCPUs (AMD EPYC, Intel Xeon).", "r²SCAN+rVV10 relaxation of a molecule in the DFT code, with the learned potential PET-MAD choosing the steps (26 atoms): 70 s on 16 vCPUs (AMD EPYC).", "r²SCAN+rVV10 single point of a molecule in the DFT code, with a search for lower electronic states (26 atoms): 55 s on 16 vCPUs (AMD EPYC).", "search for the step's paths with the learned potential PET-MAD and D3(BJ), 3 runs (131 atoms): 4,367 to 11,382 s each on 32 vCPUs (AMD EPYC, Intel Xeon).", "first guesses at the step's saddles with the learned potential PET-MAD and D3(BJ), 3 runs (131 atoms): 463 to 547 s each on 16 vCPUs (AMD EPYC).", "searches for saddles and their ends with a learned potential, and not DFT, 9 runs (131 atoms): 41 to 542 s each on one shared H100.", "turning groups about their bonds, with no energies, 3 runs: 2 to 3 s each on 4 vCPUs (AMD EPYC).", "checks of the proposed structures with the learned potential PET-MAD and D3(BJ), 3 runs (131 atoms): 470 to 2,746 s each on 8 vCPUs (AMD EPYC, Intel Xeon).", "r²SCAN+rVV10 search for saddles and their ends in the DFT code, with the learned potential PET-MAD choosing the steps, 2 runs (131 atoms): 311 to 25,262 s each on 32 vCPUs (AMD EPYC, Intel Xeon).", "r²SCAN+rVV10 relaxation of a molecule in the DFT code, with the learned potential PET-MAD choosing the steps (6 atoms): 42 s on 8 vCPUs (Intel Xeon).", "r²SCAN+rVV10 single point of a molecule in the DFT code, with a search for lower electronic states (6 atoms): 34 s on 8 vCPUs (Intel Xeon).", "rev-vdW-DF2 single point of a molecule in the DFT code, with a search for lower electronic states (26 atoms): 46 s on 16 vCPUs (AMD EPYC).", "optB88-vdW single point of a molecule in the DFT code, with a search for lower electronic states (26 atoms): 306 s on 16 vCPUs (Intel Xeon).", "HSE06-D3(BJ) single point of a molecule in the DFT code, with a search for lower electronic states (26 atoms): 15 s on one H100.", "ωB97M-V single point of a molecule in the DFT code, with a search for lower electronic states (26 atoms): 24 s on one H100.", "rev-vdW-DF2 single point of a molecule in the DFT code, with a search for lower electronic states (6 atoms): 118 s on 8 vCPUs (Intel Xeon).", "optB88-vdW single point of a molecule in the DFT code, with a search for lower electronic states (6 atoms): 119 s on 8 vCPUs (Intel Xeon).", "HSE06-D3(BJ) single point of a molecule in the DFT code, with a search for lower electronic states (6 atoms): 131 s on 8 vCPUs (Intel Xeon).", "ωB97M-V single point of a molecule in the DFT code, with a search for lower electronic states (6 atoms): 233 s on 8 vCPUs (Intel Xeon).", "rev-vdW-DF2 single point, with a search for lower electronic states, 2 runs (105 to 131 atoms): 56 to 75 s each on 16 vCPUs (AMD EPYC).", "optB88-vdW single point, with a search for lower electronic states, 2 runs (105 to 131 atoms): 57 to 71 s each on 16 vCPUs (AMD EPYC).", "HSE06-D3(BJ) single point, with a search for lower electronic states (105 atoms): 19 s on one H200.", "ωB97M-V single point, with a search for lower electronic states (105 atoms): 59 s on one H200.", "rev-vdW-DF2 single points on 2 structures in the DFT code, with a search for lower electronic states (131 atoms): 458 s on 16 vCPUs (Intel Xeon).", "optB88-vdW single points on 2 structures in the DFT code, with a search for lower electronic states (131 atoms): 270 s on 16 vCPUs (Intel Xeon).", "HSE06-D3(BJ) single points on 2 structures in the DFT code, with a search for lower electronic states (131 atoms): 1,373 s on 16 vCPUs (Intel Xeon).", "ωB97M-V single points on 2 structures in the DFT code, with a search for lower electronic states (131 atoms): 4,984 s on 16 vCPUs (AMD EPYC).", "rev-vdW-DF2 single points on 3 structures in the DFT code, with a search for lower electronic states (131 atoms): 359 s on 16 vCPUs (Intel Xeon).", "optB88-vdW single points on 3 structures in the DFT code, with a search for lower electronic states (131 atoms): 262 s on 16 vCPUs (Intel Xeon).", "HSE06-D3(BJ) single points on 3 structures in the DFT code, with a search for lower electronic states (131 atoms): 3,566 s on 16 vCPUs (Intel Xeon).", "a run of the DFT code that needed more memory (131 atoms): 1,157 s on 16 vCPUs (AMD EPYC).", "ωB97M-V single points on 3 structures in the DFT code, with a search for lower electronic states (131 atoms): 3,086 s on 32 vCPUs (AMD EPYC).", "r²SCAN+rVV10 force constants by finite differences in the DFT code, 15 runs (26 to 131 atoms): 237 to 2,277 s each on 16 vCPUs (AMD EPYC, Intel Xeon).", "HSE06-D3(BJ) single point, with a search for lower electronic states (131 atoms): 626 s on 16 vCPUs (Intel Xeon).", "ωB97M-V single point, with a search for lower electronic states (131 atoms): 7,178 s on 16 vCPUs (Intel Xeon).", "r²SCAN+rVV10 force constants by finite differences in the DFT code (6 atoms): 615 s on 8 vCPUs (Intel Xeon)."]}